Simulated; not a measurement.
{"reaction": "ZnCl(NEt2) → ZnCl + NEt2", "what": "Loss of NEt2 from chloro(diethylamido)zinc as a radical, in the gas", "ligands": {"NEt2": "diethylamido"}, "about": "Each species is calculated as one uncharged molecule in vacuum, in its lowest form found, whatever its form in a real solid, liquid or vapour. Molecules are chosen to fill series, and some have never been made.", "series": ["Loss of NEt2 from MCl(NEt2) as a radical, in the gas", "Loss of X from ZnClX as a radical, in the gas", "Loss of NEt2 from Zn(NEt2)Z as a radical, in the gas"], "method": {"program": "The DFT code, in Gaussian basis sets, with all electrons and scalar relativity (X2C).", "structures": "Shapes, conformers and spins were searched with the learned potential OrbMol-v2. The lowest few of each spin were then relaxed in PBE0-D3(BJ), which also gave the harmonic vibrations. That used x2c-TZVPPall on C and H, and the energies' basis on other atoms.", "energies": "Single points on those structures, each with a search for lower electronic states, in x2c-TZVPPall (quadruple zeta from K on) with added diffuse functions, and with no counterpoise correction. Open shells are unrestricted, and so is a singlet where that lowers it. Each species has the spin that is lowest in ωB97M-V, which is the main method. ωB97M(2) is a double hybrid.", "CCSD(T)": "On restricted Hartree–Fock orbitals, in x2c-TZVPPall, plus MP2's change on going to x2c-QZVPPall with added diffuse functions. Hf to Hg instead have cc-pwCVTZ-PP and cc-pwCVQZ-PP, with core potentials. The valence is correlated, with any shells just under it, and the rest is frozen. It isn't extrapolated to a complete basis.", "thermal_terms": "An ideal gas at 1 bar, of rigid rotors with PBE0-D3(BJ)'s unscaled harmonic vibrations. The entropy of modes under about 100 cm⁻¹ is damped by Grimme's formula. Only one conformer counts, so entropies and free energies of floppy molecules are rough. All the methods share these terms, and the spin–orbit shift.", "charges_and_bond_orders": "Intrinsic charges and spin populations come from the DFT code's own form of intrinsic atomic orbitals, and bond orders are Wiberg–Mayer indices in similar orbitals.", "spin_orbit_coupling": "Only degenerate radicals' first-order lowering is counted, from their PBE0 orbitals, or for a free atom from the DFT code's built-in PBE atom."}, "check_against_measurements": "This reaction counts as unchecked, as the check had too few cases like it. On 36 measured main-group bond enthalpies (nearly all to H, halogens or alkyls, and none of them to Ga or In), ωB97M-V is off by a mean of 10 kJ/mol (3.1%), and passes the marks that were set beforehand.", "check_of_the_search": "Of 139 random reactions that were searched again, with 2.5 times the effort and other random starts, 0 of 263 species and 2 of 32 saddles came out over 4 kJ/mol lower. The largest fall in a barrier was 41 kJ/mol (13%). The reaction enthalpies moved by a mean of 0.1 kJ/mol (0.04%). That leaves out 1 whose repeat hadn't ended.", "doubts": ["Some of these results are doubtful; see the notes after them."], "products_less_reactants": {"enthalpy_at_298_K_kJ_per_mol": {"ωB97M-V": 287.6, "PBE0-D3(BJ)": 273.3, "r²SCAN-D4": 270.3, "ωB97M(2)": 299.2, "CCSD(T)": 314.7}, "agreement": "The 5 values agree on its sign. They span 44 kJ/mol, or 15% of ωB97M-V's.", "its_parts_kJ_per_mol": {"ωB97M-V electronic energy": 296.8, "spin–orbit shift": 0.0, "PBE0-D3(BJ) zero-point energy": -10.4, "heating to 298 K": 1.2}, "PBE0-D3(BJ)_entropy_at_298_K_J_per_mol_K": 169, "ωB97M-V_Gibbs_energy_at_1_bar_kJ_per_mol": {"298 K": 237, "500 K": 202, "700 K": 166}, "D3(BJ)_dispersion's_part_of_PBE0's_value_kJ_per_mol": 12.2}, "the_broken_bond_in_PBE0-D3(BJ)": {"ligand": "NEt2", "distances_Å": {"Zn–N": 1.798}, "bond_order": 0.54, "relaxed_force_constant_N_per_m": 356, "ligand's_intrinsic_charge_e": -0.64, "ligand's_Bader_charge_e": -0.48, "electronic_energy_to_part_the_unrelaxed_fragments_kJ_per_mol": 286, "their_relaxation_afterwards_kJ_per_mol": {"the rest": -3, "the ligand": -2}}, "ceilings_on_the_rate": {"method": "A rough ceiling, as no path was searched: the equilibrium constant, times the rate at which the two products would rejoin if every collision of hard spheres 5 Å across did so, and at most kT/h. A barrier to rejoining, a change of spin or the need to line up makes the real rate lower, perhaps by powers of ten. It's the forward rate alone, in the high-pressure limit, so a small molecule at a reactor's pressure can be far slower, and a surface far faster. The rates aren't checked against measurements, and an error of 10 kJ/mol changes one 8-fold at 300 °C. The methods share their entropies, whose error can be tenfold too, and isn't in the spread.", "200 °C": {"log10_of_the_rate_per_s": {"ωB97M-V": -13.0, "PBE0-D3(BJ)": -11.4, "r²SCAN-D4": -11.1, "ωB97M(2)": -14.3, "CCSD(T)": -16.0}, "spread_across_methods_in_powers_of_ten": 4.9, "in_ωB97M-V": {"set_by": "the products' parting", "ΔH_kJ_per_mol": 287, "log10_of_the_prefactor_of_exp(−ΔH/RT)_per_s": 18.6}}, "300 °C": {"log10_of_the_rate_per_s": {"ωB97M-V": -7.5, "PBE0-D3(BJ)": -6.2, "r²SCAN-D4": -5.9, "ωB97M(2)": -8.5, "CCSD(T)": -9.9}, "spread_across_methods_in_powers_of_ten": 4.0, "in_ωB97M-V": {"set_by": "the products' parting", "ΔH_kJ_per_mol": 286, "log10_of_the_prefactor_of_exp(−ΔH/RT)_per_s": 18.6}}, "400 °C": {"log10_of_the_rate_per_s": {"ωB97M-V": -3.6, "PBE0-D3(BJ)": -2.5, "r²SCAN-D4": -2.2, "ωB97M(2)": -4.5, "CCSD(T)": -5.7}, "spread_across_methods_in_powers_of_ten": 3.4, "in_ωB97M-V": {"set_by": "the products' parting", "ΔH_kJ_per_mol": 285, "log10_of_the_prefactor_of_exp(−ΔH/RT)_per_s": 18.5}}}, "species": [{"species": "ZnCl(NEt2)", "name": "chloro(diethylamido)zinc", "formula": "C4H10ClNZn", "spin": "singlet", "starts_relaxed": {"by the learned potential": 32, "by DFT, until clearly higher": 1}, "in_PBE0-D3(BJ)": {"bonds_to_the_centre": [{"ligand": "Cl", "count": 1, "distances_Å": {"Zn–Cl": 2.078}, "bond_order": 0.48, "relaxed_force_constant_N_per_m": 257, "ligand's_intrinsic_charge_e": -0.69}, {"ligand": "NEt2", "count": 1, "distances_Å": {"Zn–N": 1.798}, "bond_order": 0.54, "relaxed_force_constant_N_per_m": 356, "ligand's_intrinsic_charge_e": -0.64}], "angles_degrees": {"Cl–Zn–N": [180]}, "centre's_charge_e": {"intrinsic": 1.33, "Bader": 1.08}, "dipole_moment_D": 2.65, "highest_filled_level_eV": -6.04, "orbital_gap_eV": 5.47, "zero_point_energy_kJ_per_mol": 365.2, "entropy_at_298_K_J_per_mol_K": 412, "strongest_harmonic_infrared_bands_[cm⁻¹,km/mol]": [[1231, 88], [1246, 66], [2956, 221], [2962, 96], [3128, 56]], "atoms_Å": "Zn 0.000 0.000 0.000; Cl -0.305 -1.240 1.639; C 1.632 2.487 0.026; C 1.063 2.262 -1.357; N 0.261 1.071 -1.420; C -0.313 0.798 -2.710; C -1.144 -0.466 -2.704; H 0.833 2.598 0.766; H 2.273 1.652 0.328; H 2.239 3.393 0.065; H 1.890 2.206 -2.082; H 0.465 3.141 -1.648; H -0.943 1.643 -3.034; H 0.480 0.705 -3.469; H -1.575 -0.664 -3.686; H -1.973 -0.387 -1.993; H -0.535 -1.334 -2.433"}}, {"species": "ZnCl", "name": "zinc monochloride", "formula": "ClZn", "spin": "doublet", "⟨S²⟩_in_ωB97M-V": 0.753, "starts_relaxed": {"by the learned potential": 8, "by DFT, until clearly higher": 1}, "in_PBE0-D3(BJ)": {"bonds_to_the_centre": [{"ligand": "Cl", "count": 1, "distances_Å": {"Zn–Cl": 2.141}, "bond_order": 0.5, "relaxed_force_constant_N_per_m": 191, "ligand's_intrinsic_charge_e": -0.76}], "centre's_charge_e": {"intrinsic": 0.76, "Bader": 0.58}, "centre's_intrinsic_spin_population": 0.76, "dipole_moment_D": 2.68, "highest_filled_level_eV": -6.67, "orbital_gap_eV": 3.07, "zero_point_energy_kJ_per_mol": 2.2, "entropy_at_298_K_J_per_mol_K": 244, "strongest_harmonic_infrared_bands_[cm⁻¹,km/mol]": [[376, 42]], "atoms_Å": "Zn 0.000 0.000 0.000; Cl 0.016 0.738 2.009"}}, {"species": "NEt2", "name": "diethylaminyl radical", "formula": "C4H10N", "smiles": "CC[N]CC", "spin": "doublet", "⟨S²⟩_in_ωB97M-V": 0.754}], "notes_on_the_results": {"doubts": ["ωB97M-V's reaction energy is 27 kJ/mol below CCSD(T)'s 324 (both electronic), so the main value is unsure."]}, "run_times": ["search over shapes, conformers and spins, with the learned potential OrbMol-v2, 3 runs (2 to 17 atoms): 15 to 74 s each on 4 vCPUs (AMD EPYC).", "PBE0-D3(BJ) relaxations and vibrations, in the DFT code (17 atoms): 131 s on 8 vCPUs (AMD EPYC).", "single points in four functionals, with PBE0's charges and bond orders, in the DFT code (17 atoms): 101 s on 8 vCPUs (AMD EPYC).", "PBE0-D3(BJ) relaxations and vibrations, in the DFT code, 2 runs (2 to 15 atoms): 14 to 48 s each on 4 vCPUs (AMD EPYC).", "single points in four functionals, with PBE0's charges and bond orders, in the DFT code, 2 runs (2 to 15 atoms): 10 to 64 s each on 4 vCPUs (AMD EPYC).", "CCSD(T) in a triple-zeta basis, and MP2 in a quadruple-zeta one, in the DFT code, 2 runs (15 to 17 atoms): 129 to 412 s each on 16 vCPUs (AMD EPYC).", "CCSD(T) in a triple-zeta basis, and MP2 in a quadruple-zeta one, in the DFT code (2 atoms): 9 s on 4 vCPUs (AMD EPYC).", "PBE0-D3(BJ) single points of the two unrelaxed fragments, in the DFT code (15 atoms): 10 s on 4 vCPUs (AMD EPYC)."]}